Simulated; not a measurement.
{"formula": "Ra2ThO4", "space_group": "Pbam", "property": "spin–orbit splittings at the band edges", "method": {"name": "r²SCAN with spin–orbit coupling", "program": "dft", "known_error": "In our tests on 11 semiconductors with no atom heavier than tellurium, r²SCAN's split-off energies were typically 5% under the measured ones (in Carrier and Wei, arXiv:cond-mat/0403409), while its gaps are usually too narrow, and its spin splittings have had only one test against measurement (Sakano et al., arXiv:1205.3005)."}, "notes": ["The bands, and so the gap, were made self-consistent with spin–orbit coupling, with no atom moved.", "The crystal has an inversion, which with time reversal keeps every level twofold, so no band's spins are split.", "Coordinates of k are in the reciprocal axes of the conventional cell.", "The remaining notes are on the crystal's structure and ground state.", "Nearly all the compounds of Ra from which the hull is built are copies of like elements' compounds, so a missing competing phase is likelier than usual.", "The gap in r²SCAN is typically 20 to 30% too narrow, by our tests.", "With spin–orbit coupling a gap in r²SCAN is usually too narrow, so it needn't be nearer the real one than the gap without."], "values": {"r²SCAN_gap_without_the_coupling_eV": 3.27, "r²SCAN_gap_with_the_coupling_eV": 3.08, "valence_top_at": "zone-boundary point k = (0, 0, 0.5)", "conduction_bottom_at": "Γ", "valence_spin_splitting_meV": 0, "valence_spin_splitting_coefficient_α_eV_Å": 0, "conduction_spin_splitting_meV": 0, "conduction_spin_splitting_coefficient_α_eV_Å": 0}, "structure": {"cell": {"a": 6.662, "b": 11.376, "c": 3.789}, "sites": [["Ra", "4g", 0.0545, 0.3223, 0], ["Th", "2b", 0, 0, 0.5], ["O", "4g", 0.2084, 0.043, 0], ["O", "4h", 0.1372, 0.8164, 0.5]], "relaxed_in": "r²SCAN", "starting_structure": "a guess, made by putting other elements into another crystal's structure, with its cell estimated from like compounds, by learned potentials and a fit to DFT's volumes"}, "ground_state": {"method": "r²SCAN", "program": "dft", "energy_above_hull_meV_per_atom": 2, "magnetic_order": "none"}, "notes_on_the_results": {"notes": ["Without the coupling, neither edge is a threefold level that lies clear of the other bands, so no split-off energy is given."]}, "run_times": {"this_property": ["r²SCAN+SOC single point with band energies (14 atoms, 30 k-points, with a search for the band edges over many further k-points): 6.2 min on 16 vCPUs (Intel Xeon)."]}}